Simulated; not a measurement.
{"title": "SiCl₂ leaving (*Ge)(*GeCl)(*Si)SiCl, with its neighbour's Cl, on bare Si₀.₅Ge₀.₅(100), with buckled dimers (p(2×2)) (after 1 Cl₂)", "sort": "elimination of a divalent product", "process": "chemical etching, by neutral molecules or atoms in a vacuum, with no ions, light or solvent", "equation": "(*Ge)(*GeCl)(*Si)SiCl → the surface without it + SiCl₂(g)", "notation": "A star marks an atom that is bound to the rest of the solid, a dot a dangling bond, and (g) one molecule or atom in the gas.", "surface": "bare Si₀.₅Ge₀.₅(100), with buckled dimers (p(2×2)). The surface had already been through *Si + *Ge + Cl₂(g) → *Si–Cl + *Ge–Cl. Each earlier step gave the lowest such product that a search found, whatever its barrier.", "series": [{"series": "A surface atom takes its neighbour's end group and leaves with two (the earlier steps: 1 × Cl₂; the group that moves: Cl)", "what_changes": "the surface and its site", "here": "bare Si₀.₅Ge₀.₅(100), with buckled dimers (p(2×2)); Si"}, {"series": "A surface atom takes its neighbour's end group and leaves with two (the surface: bare Si₀.₅Ge₀.₅(100), with buckled dimers (p(2×2)); the earlier steps: 1 × X₂; the group that moves: X; the atom: Si)", "what_changes": "the halogen X", "here": "Cl"}], "method": {"slab": "The slab was cut from the bulk crystal, with 7 atomic layers and an H-capped back. The lowest 2 layers and their H are held. For this record DFT relaxed all but the 32 held atoms of the slab's 74 (Ge₂₈Si₂₈H₁₆Cl₂), in a periodic cell of 11.07 by 11.07 Å at 90° (1.22 nm²) that is 25 Å high. The cell's sides and the held atoms' places were set beforehand, with our DFT code, another plane-wave PAW code.", "dft": "Plane-wave PAW DFT in VASP 6.6.1, with a cutoff of 500 eV, a 2×2 mesh of k-points shifted from Γ by 0.5 and 0.5 of a step, Gaussian smearing of 0.01 eV and a dipole correction. Each gas is one molecule in a box, at the same cutoff. The PAW datasets are VASP's Cl_h, Ge_GW, Ge_d, H_GW and Si, whose projectors are applied in real space on slabs. Of an element's two, the one with the d shell as valence is for its atoms in the bonds that the search named, those that leave, those bound to N, O or F before the step, and a gas's. Structures were converged on r²SCAN+rVV10's own forces, to 0.03 eV/Å unless a doubt says otherwise, by our optimiser, in which a learned potential only chooses the next point. Each energy is then a single point from a fresh start, with its total moment held at a whole number. Where a closed shell on a slab had orbitals that polarise easily, or a narrow gap, a start with opposed moments was tried too, and a triplet if that won, if the gap was narrow or, in r²SCAN+rVV10, if one atom had filled and empty levels close together. A molecule with a small gap was tried at other total moments. Other methods began from r²SCAN+rVV10's moments, and on a slab kept an open shell's total. The lowest state is given, and that search can miss a lower one. The values in HSE06-D3(BJ), rev-vdW-DF2 and RPBE are such single points on r²SCAN+rVV10's structures, and not those methods' own minima or saddles. RPBE has no dispersion term, so can put a state that dispersion binds, as it does a large adsorbed molecule, far too high. Short launches in RPBE start each run, seed its spins, and print the charges of r²SCAN+rVV10's orbitals, which they then hold still. Their energies and forces, of which VASP can warn, aren't used. HSE06's exact exchange is on VASP's coarser grid (PRECFOCK = Fast), which by an estimate puts about 1% of such cases off by 0.02 to 0.05 eV, or over 10% of a small value.", "search": "Paths were searched with the potential PET-MAD (PET-MAD-S 1.6, learned from r²SCAN without spin), with D3(BJ) added. From 3 choices of reacting atoms it relaxed 95 poses with the bonds half made, tried to climb from 6 of them to saddles, and drove the bonds from 10 other starts, and found 6 paths, repeats included. The choices were of these sorts: directly; with the two other neighbours drawn together; with the giver drawn towards the vacancy. 3 of the lowest paths were then tried in DFT. The record gives the lowest, preferring those without side reactions. Each saddle has a negative curvature in DFT, and was followed down on both sides. A lower path, or another reaction altogether, may exist. Beside those counts, a second search from 23 new starts, with another learned potential, offered DFT no further path. The lowest product was also sought by a second search, from new starts.", "zero_point_terms": "They are harmonic, from the vibrations of 14 atoms at and around the reacting bonds, with all the others held. DFT's are from central differences of 0.03 Å, which soften the turning of an X–H, so that a free H₂'s or HF's reads up to about 200i cm⁻¹. "}, "known_errors": ["Against seven measured activation energies of eliminations from silanes, halodisilanes and germanes in the gas, r²SCAN+rVV10 with zero-point terms was off by 0.18 eV on average (8%), and missed our mark on the changes between like reactions (0.28 eV off, or about 100% of their mean size). On those molecules ωB97M-V (7%) and CCSD(T) (5%) met our marks. Taking SiF₂, SiCl₂, GeCl₂ or GeBr₂ out of a whole dimer on a perfect (100) terrace needed about twice the energy that their measured desorption temperatures imply (2.1 eV or 93% more, for an assumed prefactor of 10¹⁴ per second), which missed our mark, so a real face probably loses them by another route. These checks, and any counts of repeated searches, are from calculations in our DFT code, another code. The quickest 26 of 28 steps that were searched afresh in both codes had the same sort of outcome, though in one a search found only a part of the path. Their r²SCAN+rVV10 barriers and other energies differed by a mean 0.018 eV (under 2%), and by at most 0.05 eV but for two reaction energies (0.13 and 0.28 eV), whose searches probably found different products. The other 2 weren't compared.", "In a random 44 steps with a whole barrier, a harder search from another seed moved that by a mean 0.04 eV (3%), and lowered no highest saddle by over 0.05 eV, but in two it found only a barrier 0.3 or 0.5 eV (5 or 48%) higher. Of eight with a partial or stray path, it lowered one by 1.05 eV (75% of those barriers' mean). Of 11 with no barrier, it gave a saddle in one. ", "Energies are electronic ones, extrapolated to no smearing, with no zero-point, thermal or entropy terms and no spin–orbit coupling. They hold for this slab and coverage, and the slab's size wasn't varied for this case.", "A surface that earlier steps prepared may not be in its lowest form. "], "doubts": ["This takes an atom from a perfect terrace, and leaves its neighbour stranded beside the vacancy. On a real face that neighbour can move away, and atoms at steps and defects can leave first, which weren't calculated.", "The alloy is one random arrangement, with each layer half Ge and every dimer Si–Ge, whereas Ge gathers at a real face."], "reacting_bonds": {"mechanism_searched": "The reacting Si atom takes Cl from a neighbour to which it's bonded, and parts from all three of its neighbours. It may rest on others before it desorbs.", "site_and_mechanism": "directly", "bonds_to_form": ["Si49–Cl74"], "bonds_to_break": ["Ge52–Cl74", "Si49–Ge41", "Si49–Si42", "Si49–Ge52"]}, "outcome": "Two saddles were found on the path. After that the new bonds are made, but what leaves had to be dragged off, and fell back when it was let go, so the path's end is no minimum. The path's end lies 2.93 eV above saddle 2, so the whole step needs more than its barrier. The step's largest rise is from the surface before the step to the products apart.", "values": [{"quantity": "barrier, for a part of the step", "definition": "The energy of saddle 2 less that of the surface before the step. It's the path's largest rise from a minimum to a later saddle.", "eV": {"r²SCAN+rVV10": 1.61, "HSE06-D3(BJ)": 1.56, "rev-vdW-DF2": 1.36, "RPBE": 1.68}, "agreement": "The slab's 3 methods with dispersion span 0.25 eV, or 16% of r²SCAN+rVV10's value.", "zero_point_term_to_add_eV": {"r²SCAN+rVV10": -0.02}}, {"quantity": "largest rise", "definition": "Each method's own largest rise from one state to a later one, between the reactants and the products, among the states that it calculated. In r²SCAN+rVV10 it's from the surface before the step to the products apart.", "eV": {"r²SCAN+rVV10": 4.42, "HSE06-D3(BJ)": 4.62, "rev-vdW-DF2": 3.68, "RPBE": 2.99}, "agreement": "The slab's 3 methods with dispersion span 0.94 eV, or 21% of r²SCAN+rVV10's value.", "zero_point_term_to_add_eV": {"r²SCAN+rVV10": -0.09}}, {"quantity": "reaction energy", "definition": "The energy of the products apart less that of the surface before the step. It's negative where the step releases energy. The surface after is the lowest of 4 relaxed forms.", "eV": {"r²SCAN+rVV10": 4.42, "HSE06-D3(BJ)": 4.62, "rev-vdW-DF2": 3.68, "RPBE": 2.99}, "agreement": "The slab's 3 methods with dispersion agree on the sign, and span 0.94 eV, or 21% of r²SCAN+rVV10's value. RPBE, without dispersion, has the same sign as r²SCAN+rVV10.", "zero_point_term_to_add_eV": {"r²SCAN+rVV10": -0.09}}], "notes": ["Where two minima follow each other on the path, the saddle between them wasn't located. They can differ in conformation or in bonding.", "A separate search over sites and conformers found no product of this equation alone that lies more than 0.05 eV below this path's.", "No rate is given, since the barrier or the vibrations that were calculated don't support one."], "states": {"about": "All of these are r²SCAN+rVV10's, unless a key names another method. An atom's number is its place in the cell, and a bonded neighbour is any atom within about 1.3 times the sum of the covalent radii, which at a saddle can be a mere contact. Energies count from the surface before the step, with any arriving gas far away. An imaginary wavenumber is from DFT's curvature along a direction that the optimiser's model gave, so its size is roughly a lower limit. A slab's gap and edges are those of the whole thin slab at its k-points, surface states and underside included, so they aren't the material's own. Those points omit Γ, so they can overstate even the slab's gap, and serve only to compare states. Where a molecule has no bound empty level, its LUMO is a state of its box. The dipole is the whole cell's, and is positive where its positive end is on top. Bader's charges are left out where their basins were doubtful, and on a slab with covalent bonds between like atoms, where their signs can mislead. Hirshfeld's are on another scale, and are usually several times smaller. ", "in_order": [{"state": "the surface before the step", "is": "a minimum", "energy_eV": 0.0, "lengths_Å": {"Si49–Cl74": 3.84, "Ge52–Cl74": 2.18, "Si49–Ge41": 2.41, "Si49–Si42": 2.37, "Si49–Ge52": 2.47}, "bonded_neighbours_Å": {"Ge41": "Si49 2.41, Ge36 2.44, Ge33 2.46, Ge56 2.53", "Si42": "Si37 2.36, Si49 2.37, Si34 2.38, Ge50 2.49", "Si49": "Cl73 2.07, Si42 2.37, Ge41 2.41, Ge52 2.47", "Ge52": "Cl74 2.18, Ge44 2.46, Ge45 2.47, Si49 2.47", "Cl74": "Ge52 2.18"}, "hirshfeld_charges_e": {"Ge41": -0.02, "Si42": -0.02, "Si49": 0.1, "Ge52": 0.11, "Cl74": -0.17}, "gap_eV": {"r²SCAN+rVV10": 0.67, "HSE06-D3(BJ)": 1.05}, "band_edges_from_the_vacuum_eV": {"r²SCAN+rVV10": {"highest_filled": -5.67, "lowest_empty": -5.0}, "HSE06-D3(BJ)": {"highest_filled": -5.85, "lowest_empty": -4.8}}, "dipole_e_Å": -0.46}, {"state": "the path's start", "is": "a minimum", "energy_eV": 0.0, "lengths_Å": {"Si49–Cl74": 3.84, "Ge52–Cl74": 2.18, "Si49–Ge41": 2.41, "Si49–Si42": 2.36, "Si49–Ge52": 2.47}}, {"state": "saddle 1", "is": "a saddle", "energy_eV": 1.27, "lengths_Å": {"Si49–Cl74": 2.45, "Ge52–Cl74": 2.44, "Si49–Ge41": 2.41, "Si49–Si42": 2.36, "Si49–Ge52": 2.49}, "angles_deg": {"Ge52–Cl74–Si49": 61, "Ge41–Si49–Cl74": 117, "Si42–Si49–Cl74": 113, "Ge52–Si49–Cl74": 59}, "bonded_neighbours_Å": {"Ge41": "Si49 2.41, Ge36 2.44, Ge33 2.46, Ge56 2.53", "Si42": "Si49 2.36, Si37 2.37, Si34 2.38, Ge50 2.49", "Si49": "Cl73 2.12, Cl74 2.45, Si42 2.36, Ge41 2.41, Ge52 2.49", "Ge52": "Cl74 2.44, Ge44 2.44, Ge45 2.45, Si49 2.49", "Cl74": "Ge52 2.44, Si49 2.45"}, "hirshfeld_charges_e": {"Ge41": -0.02, "Si42": -0.02, "Si49": 0.12, "Ge52": 0.09, "Cl74": -0.09}, "gap_eV": {"r²SCAN+rVV10": 0.71, "HSE06-D3(BJ)": 1.04}, "dipole_e_Å": -0.36}, {"state": "intermediate 1", "is": "a minimum", "energy_eV": 1.16, "lengths_Å": {"Si49–Cl74": 2.14, "Ge52–Cl74": 2.89, "Si49–Ge41": 2.43, "Si49–Si42": 2.38, "Si49–Ge52": 2.66}}, {"state": "saddle 2", "is": "a saddle", "energy_eV": 1.61, "lengths_Å": {"Si49–Cl74": 2.09, "Ge52–Cl74": 3.13, "Si49–Ge41": 2.44, "Si49–Si42": 2.39, "Si49–Ge52": 3.39}, "angles_deg": {"Ge52–Cl74–Si49": 78, "Ge41–Si49–Cl74": 120, "Si42–Si49–Cl74": 114, "Ge52–Si49–Cl74": 65}, "bonded_neighbours_Å": {"Ge41": "Si49 2.44, Ge36 2.45, Ge33 2.49, Ge56 2.53", "Si42": "Si37 2.37, Si49 2.39, Si34 2.40, Ge50 2.48", "Si49": "Cl73 2.08, Cl74 2.09, Si42 2.39, Ge41 2.44", "Ge52": "Ge44 2.45, Ge45 2.47", "Cl74": "Si49 2.09"}, "hirshfeld_charges_e": {"Ge41": -0.02, "Si42": -0.02, "Si49": 0.16, "Ge52": 0.12, "Cl74": -0.1}, "gap_eV": {"r²SCAN+rVV10": 0.54, "HSE06-D3(BJ)": 0.87}, "dipole_e_Å": -0.27}, {"state": "intermediate 2", "is": "a minimum", "energy_eV": 0.55, "lengths_Å": {"Si49–Cl74": 2.19, "Ge52–Cl74": 2.53, "Si49–Ge41": 2.4, "Si49–Si42": 2.36, "Si49–Ge52": 4.11}}, {"state": "the path's end", "is": "no minimum, but the point to which the atoms were dragged", "energy_eV": 4.54, "lengths_Å": {"Si49–Cl74": 2.1, "Ge52–Cl74": 3.91, "Si49–Ge41": 3.91, "Si49–Si42": 3.9, "Si49–Ge52": 4.61}}, {"state": "the surface after the step", "is": "a minimum", "bonded_neighbours_Å": {"Ge41": "Ge36 2.43, Ge33 2.53, Ge56 2.60", "Si42": "Si37 2.33, Si34 2.36, Ge50 2.40", "Ge52": "Ge44 2.52, Ge45 2.61"}, "hirshfeld_charges_e": {"Ge41": -0.04, "Si42": 0.07, "Ge52": 0.09}, "gap_eV": {"r²SCAN+rVV10": 0.49, "HSE06-D3(BJ)": 0.71}, "band_edges_from_the_vacuum_eV": {"r²SCAN+rVV10": {"highest_filled": -5.0, "lowest_empty": -4.51}, "HSE06-D3(BJ)": {"highest_filled": -5.04, "lowest_empty": -4.33}}, "dipole_e_Å": -0.16}, {"state": "the leaving gas", "is": "a molecule of SiCl₂", "lengths_Å": {"Si49–Cl74": 2.08}, "bonded_neighbours_Å": {"Si49": "Cl74 2.08, Cl73 2.08", "Cl74": "Si49 2.08"}, "hirshfeld_charges_e": {"Si49": 0.26, "Cl74": -0.13}, "homo_lumo_gap_eV": {"r²SCAN+rVV10": 3.3, "HSE06-D3(BJ)": 4.11}}]}, "structures": {"about": "Positions in Å of the reacting groups and the atoms that hold them, with the vacuum along +z. The minima and saddles are r²SCAN+rVV10's. The slab is periodic in its plane, so two bonded atoms may be printed a cell apart.", "the path's start": "Ge33 2.73 5.48 12.65; Si34 5.55 8.32 12.67; Ge36 5.50 2.80 12.38; Si37 8.23 5.57 12.36; Ge41 4.14 4.00 14.01; Si42 7.04 6.91 13.88; Ge44 6.89 1.44 13.96; Ge45 9.67 4.27 13.83; Si49 5.97 5.16 15.06; Ge50 8.64 7.89 15.52; Ge52 7.74 3.44 15.11; Ge56 3.11 2.28 15.56; Cl73 5.53 5.69 17.01; Cl74 8.30 2.95 17.16", "saddle 1": "Ge33 2.72 5.48 12.64; Si34 5.55 8.33 12.67; Ge36 5.49 2.77 12.40; Si37 8.25 5.58 12.38; Ge41 4.12 3.99 14.01; Si42 7.05 6.95 13.89; Ge44 6.88 1.34 14.01; Ge45 9.76 4.27 13.85; Si49 5.80 5.34 15.09; Ge50 8.64 7.92 15.53; Ge52 7.54 3.61 14.64; Ge56 3.09 2.29 15.57; Cl73 4.68 6.47 16.49; Cl74 7.06 4.31 16.93", "saddle 2": "Ge33 2.74 5.48 12.69; Si34 5.52 8.31 12.68; Ge36 5.55 2.87 12.46; Si37 8.20 5.55 12.45; Ge41 4.17 4.02 14.11; Si42 7.00 6.93 13.96; Ge44 6.93 1.34 13.91; Ge45 9.67 4.13 13.85; Si49 5.55 5.63 15.33; Ge50 8.68 7.88 15.51; Ge52 7.86 3.17 15.24; Ge56 3.14 2.22 15.56; Cl73 4.14 6.95 16.11; Cl74 6.38 5.12 17.18", "the surface after the step": "Ge33 2.83 5.43 12.72; Si34 5.50 8.36 12.64; Ge36 5.46 2.80 12.40; Si37 8.22 5.52 12.36; Ge41 4.44 4.13 14.16; Si42 7.25 7.17 13.68; Ge44 6.92 1.49 14.02; Ge45 9.53 4.16 13.93; Ge50 8.68 7.88 15.48; Ge52 7.31 3.67 15.21; Ge56 3.21 2.31 15.55"}, "run_times": ["search for the lowest product with the learned potential PET-MAD and D3(BJ), 2 runs (74 atoms): 119 to 147 s each on 16 vCPUs (AMD EPYC).", "r²SCAN+rVV10 relaxation in VASP, with the learned potential PET-MAD choosing the steps (72 atoms): 555 s on 16 vCPUs (AMD EPYC).", "r²SCAN+rVV10 single point in VASP, after a rough start in RPBE, 20 runs (71 to 74 atoms): 833 to 2,624 s each on 32 vCPUs (AMD EPYC, Intel Xeon).", "r²SCAN+rVV10 relaxation of a molecule in VASP, with the learned potential PET-MAD choosing the steps, 2 runs (2 to 3 atoms): 58 to 92 s each on 8 vCPUs (AMD EPYC).", "r²SCAN+rVV10 single point of a molecule in VASP, after a rough start in RPBE, 2 runs (2 to 3 atoms): 130 to 155 s each on 8 vCPUs (AMD EPYC).", "r²SCAN+rVV10 relaxation in VASP, with the learned potential PET-MAD choosing the steps, 12 runs (71 to 74 atoms): 367 to 5,979 s each on 32 vCPUs (AMD EPYC, Intel Xeon).", "relaxations with the learned potential PET-MAD and D3(BJ) (74 atoms): 69 s on 8 vCPUs (AMD EPYC).", "search for the step's paths with the learned potential PET-MAD and D3(BJ) (74 atoms): 2,714 s on 16 vCPUs (AMD EPYC).", "starts for a second search with the learned potential PET-MAD and D3(BJ) (74 atoms): 192 s on 8 vCPUs (AMD EPYC).", "searches for saddles and their ends with a learned potential, and not DFT (74 atoms): 98 s on one shared H100.", "r²SCAN+rVV10 search for saddles and their ends in VASP, with the learned potential PET-MAD choosing the steps (74 atoms): 34,028 s on 32 vCPUs (AMD EPYC).", "first guesses at the step's saddles with the learned potential PET-MAD and D3(BJ) (74 atoms): 245 s on 16 vCPUs (AMD EPYC).", "relaxations with a learned potential, and not DFT (71 atoms): 7 s on one shared H100.", "checks of the proposed structures with the learned potential PET-MAD and D3(BJ) (74 atoms): 46 s on 8 vCPUs (AMD EPYC).", "rev-vdW-DF2 single point of a molecule in VASP, after a rough start in RPBE (3 atoms): 74 s on 8 vCPUs (AMD EPYC).", "RPBE single point of a molecule in VASP, after a rough start in RPBE (3 atoms): 45 s on 8 vCPUs (AMD EPYC).", "HSE06-D3(BJ) single point of a molecule in VASP, after a rough start in RPBE (3 atoms): 63 s on 8 vCPUs (AMD EPYC).", "rev-vdW-DF2 single point in VASP, after a rough start in RPBE, 4 runs (71 to 74 atoms): 655 to 859 s each on 16 vCPUs (AMD EPYC).", "RPBE single point in VASP, after a rough start in RPBE, 4 runs (71 to 74 atoms): 445 to 551 s each on 16 vCPUs (AMD EPYC).", "HSE06-D3(BJ) single point in VASP, after a rough start in RPBE, 4 runs (71 to 74 atoms): 1,170 to 3,452 s each on 32 vCPUs (AMD EPYC).", "r²SCAN+rVV10 force constants by finite differences in VASP, 4 runs (71 to 74 atoms): 6,827 to 7,574 s each on 32 vCPUs (AMD EPYC, Intel Xeon).", "r²SCAN+rVV10 force constants by finite differences in VASP (3 atoms): 570 s on 8 vCPUs (AMD EPYC)."]}